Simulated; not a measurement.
{"title": "On SnF₄(001), SiHCl(CH₃)₂ hands one Cl to one Sn atom, and leaves with one of the surface's halogen atoms", "sort": "barrier of a ligand exchange", "process": "A model of a step in thermal atomic layer etching. Materials and reagents are varied systematically, so this pair needn't be a known or workable etch.", "equation": "F* + SiHCl(CH₃)₂ → Cl* + SiHF(CH₃)₂", "notation": "A star marks what is bound to the surface. Each gas is the one written molecule, though some would condense or form dimers, as those of Al and Ga do strongly.", "surface": "SnF₄(001). The reacting atom is one of the top Sn atoms, chosen for its low coordination. It starts with 6 F as neighbours, of which 2 F are terminal. Only paths that hand the ligand to that atom were searched.", "series": [{"series": "On fluorides and fluorinated surfaces, SiHCl(CH₃)₂ hands one Cl to a metal atom, and leaves with one of the surface's halogen atoms", "what_changes": "the surface", "here": "SnF₄(001)"}, {"series": "On SnF₄(001), a reagent hands one Cl to one Sn atom, and leaves with one of the surface's halogen atoms", "what_changes": "the reagent", "here": "SiHCl(CH₃)₂"}, {"series": "On SnF₄(001), a compound of Si hands one Cl to one Sn atom, and leaves with one of the surface's halogen atoms", "what_changes": "the ligands that stay", "here": "SiHCl(CH₃)₂"}], "method": {"slab": "The slab was cut from the crystal, at r²SCAN+rVV10's lattice, as a stoichiometric and nonpolar one whose ending the learned potential PET-MAD chose. Both its sides were relaxed in r²SCAN+rVV10 before its lowest atoms were held. For this record DFT relaxed all but the 40 held atoms of the slab's 150 (Sn₃₀F₁₂₀), in a periodic cell of 12.84 by 12.84 Å at 90° (1.65 nm²) that is 30 Å high.", "dft": "Plane-wave PAW DFT, with a cutoff of 570 eV (around which the plane waves fade out), the Γ point alone, Gaussian smearing of 0.02 eV and a dipole correction. Each gas is one molecule in a box, at the same cutoff. Structures were converged on r²SCAN+rVV10's own forces, to 0.03 eV/Å unless a doubt says otherwise, by our optimiser, in which a learned potential only chooses the next point. Each energy is then a single point with a search for lower electronic states, magnetic ones included. The values in HSE06-D3(BJ), rev-vdW-DF2, RPBE and ωB97M-V are such single points on r²SCAN+rVV10's structures, and not those methods' own minima or saddles. RPBE has no dispersion term, so can put a state that dispersion binds, as it does a large adsorbed molecule, far too high.", "search": "Paths were searched with the potential PET-MAD (PET-MAD-S 1.6, learned from r²SCAN without spin), with D3(BJ) added. From 15 choices of reacting atoms it relaxed 224 poses with the bonds half made, tried to climb from 33 of them to saddles, and drove the bonds from 20 other starts, and found 13 paths, repeats included. The choices were of these sorts: Si goes to a terminal F of the same Sn atom; Si goes to a terminal F that isn't bonded to that Sn atom; Si goes to a bridging F of the same Sn atom. 5 of the lowest paths were then tried in DFT. The record gives one that runs downhill from the gas if there is one, and otherwise the lowest, preferring those without side reactions. Each saddle has a negative curvature in DFT, and was followed down on both sides. A lower path, or another reaction altogether, may exist. Any barrier between the gas and the path's start wasn't searched for in DFT. Where a path's products lie above its saddle, it was ranked mostly by their energy in the potential. The potential also searched for deeper bound states, from about 30 starts in which the ligand had already passed. In r²SCAN+rVV10, none had a rise to the products over 0.1 eV above the path's largest.", "zero_point_terms": "They are harmonic, from the vibrations of 18 atoms at and around the reacting bonds, with all the others held.", "warnings": "The optimiser's points go through the program's interface for dynamics, which can warn of a trajectory's energy whenever the search jumps to an unrelated structure. A real change of electronic state at a given structure shows against its single point, and is then listed as a doubt."}, "known_errors": ["This sort missed our check against the temperatures at which chlorosilanes begin to exchange Cl for F on fluoride powders, which tests only an order. Over 14 cases, the path's highest point over the free reagent in r²SCAN+rVV10 put 16 of 22 like pairs (73%) in the measured order, where the mark was 75% and chance gives 50%. No other reagent or sort of surface was tested. Si(CH₃)₄, which doesn't react, lay above SiCl₄ on 5 of the 5 fluorides that have both values, where the mark was 5 of 6. No single step's measured barrier was found.", "A search with twice the effort and another seed led DFT to a highest saddle or a product over 0.1 eV lower in 8 of 28 repeated cases (by up to 1.19 eV), and to another sort of outcome in 3. On bare oxides alone, it found a lower one in 4 of 7. A finer k-mesh changed 14 cases' energies by 0.003 eV on average (0.4% of their mean size), and by at most 0.01.", "Molecules and crystals passed our check of the changes between like cases, against measured or tabulated enthalpies, which include the vibrations that these energies lack. r²SCAN+rVV10's mean errors, with their shares of the enthalpies' mean size, were 0.17 eV (5%) for 19 sublimations of halides, 0.10 eV (9%) for 13 gaseous dimers and adducts, 0.31 eV (33%) for 9 gas reactions that each exchange two to four F for Cl (half of it from InF₃ alone) and 0.33 eV (35%) for 4 reactions that form gaseous acetylacetonates. In the first two groups its values mostly lie above the enthalpies. On r²SCAN+rVV10's structures the four shares were 4, 8, 50 and 52% in HSE06-D3(BJ); 11, 10, 39 and 46% in rev-vdW-DF2; 43, 42, 41 and 53% in RPBE; 4, 5, 35 and 24% in ωB97M-V.", "Energies are electronic ones, extrapolated to no smearing, with no zero-point, thermal or entropy terms and no spin–orbit coupling. They hold for this slab and coverage, and the slab's size wasn't varied for this case."], "doubts": ["Some of these results are doubtful; see the notes after them."], "reacting_bonds": {"site_and_mechanism": "Si goes to a terminal F of the same Sn atom", "bonds_to_form": ["Cl153–Sn13", "Si151–F79"], "bonds_to_break": ["Si151–Cl153"], "bonds_free_to_break_or_stay": ["F79–Sn13"]}, "outcome": "One saddle was found on the path.", "values": [{"quantity": "barrier", "definition": "The energy of the saddle less that of the path's start.", "eV": {"r²SCAN+rVV10": 0.71, "HSE06-D3(BJ)": 0.69, "rev-vdW-DF2": 0.77, "RPBE": 0.96, "ωB97M-V": 0.66}, "agreement": "The slab's 4 methods with dispersion span 0.11 eV, or 15% of r²SCAN+rVV10's value.", "zero_point_term_to_add_eV": {"r²SCAN+rVV10": -0.01}}, {"quantity": "saddle's energy from the gas", "definition": "The energy of the saddle less that of the reactants apart. It's negative where the saddle lies below the gas's level.", "eV": {"r²SCAN+rVV10": 0.27, "HSE06-D3(BJ)": 0.41, "rev-vdW-DF2": 0.15, "RPBE": 0.93, "ωB97M-V": 0.24}, "agreement": "The slab's 4 methods with dispersion agree on the sign, and span 0.26 eV, or 96% of r²SCAN+rVV10's value. RPBE, without dispersion, has the same sign as r²SCAN+rVV10.", "zero_point_term_to_add_eV": {"r²SCAN+rVV10": 0.03}}, {"quantity": "reverse barrier", "definition": "The energy of the saddle less that of the path's end.", "eV": {"r²SCAN+rVV10": 1.5, "HSE06-D3(BJ)": 1.61, "rev-vdW-DF2": 1.24, "RPBE": 1.26, "ωB97M-V": 1.53}, "agreement": "The slab's 4 methods with dispersion span 0.37 eV, or 25% of r²SCAN+rVV10's value.", "zero_point_term_to_add_eV": {"r²SCAN+rVV10": -0.01}}, {"quantity": "adsorption energy", "definition": "The energy of the path's start less that of the reactants apart. It's negative where the gas binds, before it reacts. Only places near the reacting sites were searched.", "eV": {"r²SCAN+rVV10": -0.44, "HSE06-D3(BJ)": -0.28, "rev-vdW-DF2": -0.62, "RPBE": -0.03, "ωB97M-V": -0.42}, "agreement": "The slab's 4 methods with dispersion agree on the sign, and span 0.34 eV, or 77% of r²SCAN+rVV10's value.", "zero_point_term_to_add_eV": {"r²SCAN+rVV10": 0.05}}, {"quantity": "reaction energy", "definition": "The energy of the products apart less that of the reactants apart. It's negative where the step releases energy. The surface after was relaxed from this path's end, and may not be in its lowest form.", "eV": {"r²SCAN+rVV10": -0.69, "HSE06-D3(BJ)": -0.73, "rev-vdW-DF2": -0.69, "RPBE": -0.54, "ωB97M-V": -0.74}, "agreement": "The slab's 4 methods with dispersion agree on the sign, and span 0.05 eV, or 7% of r²SCAN+rVV10's value. RPBE, without dispersion, has the same sign as r²SCAN+rVV10.", "zero_point_term_to_add_eV": {"r²SCAN+rVV10": 0.0}}, {"quantity": "reaction energy before anything leaves", "definition": "The energy of the path's end less that of the reactants apart.", "eV": {"r²SCAN+rVV10": -1.23, "HSE06-D3(BJ)": -1.2, "rev-vdW-DF2": -1.1, "RPBE": -0.34, "ωB97M-V": -1.28}, "agreement": "The slab's 4 methods with dispersion agree on the sign, and span 0.18 eV, or 15% of r²SCAN+rVV10's value. RPBE, without dispersion, has the same sign as r²SCAN+rVV10.", "zero_point_term_to_add_eV": {"r²SCAN+rVV10": 0.04}}, {"quantity": "desorption energy of what leaves", "definition": "The energy of the products apart less that of the path's end. It includes the surface's relaxation afterwards, and no barrier to it was searched for.", "eV": {"r²SCAN+rVV10": 0.55, "HSE06-D3(BJ)": 0.47, "rev-vdW-DF2": 0.4, "RPBE": -0.21, "ωB97M-V": 0.54}, "agreement": "The slab's 4 methods with dispersion agree on the sign, and span 0.15 eV, or 27% of r²SCAN+rVV10's value. RPBE, without dispersion, has the opposite sign to r²SCAN+rVV10.", "zero_point_term_to_add_eV": {"r²SCAN+rVV10": -0.04}}], "rate_constants": {"about": "log₁₀ of rates in s⁻¹ over one saddle at one site, by harmonic transition-state theory. Each takes its method's energies, and r²SCAN+rVV10's quantum vibrations of the atoms that the zero-point terms cover, with those under 50 cm⁻¹ raised to that. The spread is that of the methods with dispersion. It isn't the whole error, since tunnelling, other paths, anharmonic motion and the other atoms' entropy are left out. None is given where a barrier is too low for the theory, or from a molecule that the method binds by under 3kT. They haven't been checked against measurements, and aren't rates of growth or etching.", "tables": [{"of": "From the gas over the saddle. It's for a free site and an ideal gas at 1 Torr, and holds while adsorbed molecules mostly desorb again. None is given where they would mostly fill the site.", "rates": [{"celsius": 150, "log10_per_second": {"r²SCAN+rVV10": -4.3, "HSE06-D3(BJ)": -6.0, "rev-vdW-DF2": -2.9, "RPBE": -12.2, "ωB97M-V": -4.0}, "spread_in_decades": 3.1}, {"celsius": 250, "log10_per_second": {"r²SCAN+rVV10": -3.5, "HSE06-D3(BJ)": -4.9, "rev-vdW-DF2": -2.4, "RPBE": -9.9, "ωB97M-V": -3.3}, "spread_in_decades": 2.5}, {"celsius": 350, "log10_per_second": {"r²SCAN+rVV10": -3.0, "HSE06-D3(BJ)": -4.1, "rev-vdW-DF2": -2.0, "RPBE": -8.3, "ωB97M-V": -2.8}, "spread_in_decades": 2.1}]}, {"of": "From the path's start over the saddle. The molecule can desorb instead, so this doesn't rank gases by how readily they react.", "rates": [{"celsius": 150, "log10_per_second": {"r²SCAN+rVV10": 4.2, "HSE06-D3(BJ)": 4.5, "rev-vdW-DF2": 3.6, "RPBE": null, "ωB97M-V": 4.9}, "spread_in_decades": 1.3}, {"celsius": 250, "log10_per_second": {"r²SCAN+rVV10": 5.9, "HSE06-D3(BJ)": 6.1, "rev-vdW-DF2": 5.3, "RPBE": null, "ωB97M-V": 6.4}, "spread_in_decades": 1.1}, {"celsius": 350, "log10_per_second": {"r²SCAN+rVV10": 7.0, "HSE06-D3(BJ)": 7.2, "rev-vdW-DF2": 6.5, "RPBE": null, "ωB97M-V": 7.4}, "spread_in_decades": 0.9}]}, {"of": "Backwards from the path's end over the saddle. The molecule can desorb instead, so this doesn't rank gases by how readily they react.", "rates": [{"celsius": 150, "log10_per_second": {"r²SCAN+rVV10": -6.1, "HSE06-D3(BJ)": -7.4, "rev-vdW-DF2": -3.0, "RPBE": null, "ωB97M-V": -6.4}, "spread_in_decades": 4.4}, {"celsius": 250, "log10_per_second": {"r²SCAN+rVV10": -2.7, "HSE06-D3(BJ)": -3.7, "rev-vdW-DF2": -0.2, "RPBE": null, "ωB97M-V": -3.0}, "spread_in_decades": 3.5}, {"celsius": 350, "log10_per_second": {"r²SCAN+rVV10": -0.4, "HSE06-D3(BJ)": -1.3, "rev-vdW-DF2": 1.7, "RPBE": null, "ωB97M-V": -0.6}, "spread_in_decades": 3.0}]}]}, "states": {"about": "All of these are r²SCAN+rVV10's, unless a key names another method. An atom's number is its place in the cell, and a bonded neighbour is any atom within about 1.3 times the sum of the covalent radii, which at a saddle can be a mere contact. Energies count from the surface before the step, with any arriving gas far away. An imaginary wavenumber is from DFT's curvature along a direction that the optimiser's model gave, so its size is a lower limit. A slab's gap and edges are those of the whole thin slab at its k-points, surface states and underside included, so they aren't the material's own. Where a molecule has no bound empty level, its LUMO is a state of its box. The dipole is the whole cell's, and is positive where its positive end is on top.", "in_order": [{"state": "the surface before the step", "is": "a minimum", "lengths_Å": {"F79–Sn13": 1.87}, "bonded_neighbours_Å": {"Sn13": "F79 1.87, F80 1.89, F78 2.03, F83 2.03, F117 2.03, F92 2.03", "F79": "Sn13 1.87"}, "bader_charges_e": {"Sn13": 2.87, "F79": -0.66}, "gap_eV": {"r²SCAN+rVV10": 4.47, "HSE06-D3(BJ)": 5.94}, "band_edges_from_the_vacuum_eV": {"r²SCAN+rVV10": {"highest_filled": -11.32, "lowest_empty": -6.85}, "HSE06-D3(BJ)": {"highest_filled": -12.55, "lowest_empty": -6.61}}, "dipole_e_Å": 0.0}, {"state": "the arriving gas", "is": "a molecule of SiC₂H₇Cl", "lengths_Å": {"Si151–Cl153": 2.07}, "bonded_neighbours_Å": {"Si151": "H152 1.48, C154 1.86, C158 1.86, Cl153 2.07", "Cl153": "Si151 2.07"}, "bader_charges_e": {"Si151": 2.92, "Cl153": -0.8}, "homo_lumo_gap_eV": {"r²SCAN+rVV10": 7.35, "HSE06-D3(BJ)": 7.63}}, {"state": "the path's start", "is": "a minimum", "energy_eV": -0.44, "lengths_Å": {"Cl153–Sn13": 2.46, "Si151–F79": 3.47, "Si151–Cl153": 2.25, "F79–Sn13": 2.07}, "bonded_neighbours_Å": {"Sn13": "F80 1.89, F79 2.07, F83 2.08, F92 2.09, F117 2.10, F78 2.14, Cl153 2.46", "F79": "Sn13 2.07, Sn16 2.16", "Si151": "H152 1.47, C158 1.84, C154 1.84, Cl153 2.25", "Cl153": "Si151 2.25, Sn13 2.46"}, "bader_charges_e": {"Sn13": 2.77, "F79": -0.74, "Si151": 2.86, "Cl153": -0.62, "sum over the atoms from the gas": 0.27}, "gap_eV": {"r²SCAN+rVV10": 3.57, "HSE06-D3(BJ)": 4.48}, "dipole_e_Å": 1.49, "other_bonds_since_the_reactants": "Sn16–F79 formed"}, {"state": "the saddle", "is": "a saddle", "energy_eV": 0.27, "lengths_Å": {"Cl153–Sn13": 2.38, "Si151–F79": 2.42, "Si151–Cl153": 2.55, "F79–Sn13": 2.03}, "angles_deg": {"Si151–Cl153–Sn13": 99, "F79–Sn13–Cl153": 78, "Cl153–Si151–F79": 68, "Sn13–F79–Si151": 115}, "imaginary_wavenumber_per_cm": 195, "bonded_neighbours_Å": {"Sn13": "F80 1.89, F79 2.03, F92 2.11, F117 2.11, F78 2.12, F83 2.13, Cl153 2.38", "F79": "Sn13 2.03", "Si151": "H152 1.47, C154 1.84, C158 1.84, Cl153 2.55", "Cl153": "Sn13 2.38, Si151 2.55"}, "bader_charges_e": {"Sn13": 2.75, "F79": -0.76, "Si151": 2.82, "Cl153": -0.54}, "gap_eV": {"r²SCAN+rVV10": 3.08, "HSE06-D3(BJ)": 3.99}, "dipole_e_Å": 1.28}, {"state": "the path's end", "is": "a minimum", "energy_eV": -1.23, "lengths_Å": {"Cl153–Sn13": 2.26, "Si151–F79": 1.63, "Si151–Cl153": 4.01, "F79–Sn13": 3.66}, "bonded_neighbours_Å": {"Sn13": "F80 1.89, F117 2.04, F92 2.05, F83 2.05, F78 2.05, Cl153 2.26", "F79": "Si151 1.63", "Si151": "H152 1.48, F79 1.63, C154 1.85, C158 1.85", "Cl153": "Sn13 2.26"}, "bader_charges_e": {"Sn13": 2.7, "F79": -0.89, "Si151": 3.02, "Cl153": -0.46}, "gap_eV": {"r²SCAN+rVV10": 1.69, "HSE06-D3(BJ)": 2.62}, "dipole_e_Å": 0.6}, {"state": "the surface after the step", "is": "a minimum", "lengths_Å": {"Cl153–Sn13": 2.27}, "bonded_neighbours_Å": {"Sn13": "F80 1.89, F117 2.05, F83 2.05, F78 2.05, F92 2.05, Cl153 2.27", "Cl153": "Sn13 2.27"}, "bader_charges_e": {"Sn13": 2.7, "Cl153": -0.46}, "gap_eV": {"r²SCAN+rVV10": 3.21, "HSE06-D3(BJ)": 4.2}, "band_edges_from_the_vacuum_eV": {"r²SCAN+rVV10": {"highest_filled": -9.85, "lowest_empty": -6.64}, "HSE06-D3(BJ)": {"highest_filled": -10.59, "lowest_empty": -6.39}}, "dipole_e_Å": 0.19}, {"state": "the leaving gas", "is": "a molecule of SiC₂H₇F", "lengths_Å": {"Si151–F79": 1.61}, "bonded_neighbours_Å": {"F79": "Si151 1.61", "Si151": "H152 1.49, F79 1.61, C154 1.85, C158 1.85"}, "bader_charges_e": {"F79": -0.88, "Si151": 3.03}, "homo_lumo_gap_eV": {"r²SCAN+rVV10": 7.66, "HSE06-D3(BJ)": 8.0}}]}, "structures": {"about": "Positions in Å of the reacting groups and the atoms that hold them, with the vacuum along +z. The minima and saddles are r²SCAN+rVV10's. The slab is periodic in its plane, so two bonded atoms may be printed a cell apart.", "the path's start": "Sn13 6.35 -0.28 15.62; Sn16 5.21 -3.60 15.72; F78 7.03 1.74 15.59; F79 4.71 -1.52 15.88; F80 6.35 -0.22 13.74; F83 8.43 -0.38 15.66; F92 6.88 -2.27 15.93; F117 4.64 0.93 15.68; Si151 4.78 -0.67 19.25; H152 3.85 -1.12 18.21; Cl153 6.53 0.08 18.05; C154 4.29 0.86 20.15; H155 5.10 1.24 20.76; H156 3.95 1.63 19.46; H157 3.45 0.61 20.81; C158 5.56 -1.99 20.26; H159 4.79 -2.44 20.90; H160 5.96 -2.78 19.63; H161 6.34 -1.59 20.90", "the saddle": "Sn13 6.23 -0.11 15.77; Sn16 5.15 -3.81 15.56; F78 7.13 1.81 15.61; F79 4.59 -0.92 16.65; F80 6.23 -0.10 13.87; F83 8.31 -0.56 15.61; F92 6.36 -2.20 15.62; F117 4.64 1.28 15.63; Si151 4.64 -0.95 19.07; H152 3.43 -1.58 18.51; Cl153 6.74 0.13 18.08; C154 4.28 0.63 19.93; H155 5.13 0.98 20.52; H156 3.97 1.41 19.24; H157 3.43 0.44 20.60; C158 5.72 -2.16 19.94; H159 5.08 -2.75 20.60; H160 6.20 -2.86 19.25; H161 6.49 -1.66 20.53", "the path's end": "Sn13 6.43 0.01 15.63; Sn16 5.13 -3.85 15.58; F78 7.06 1.95 15.46; F79 3.76 -1.43 17.68; F80 6.36 -0.02 13.74; F83 8.36 -0.66 15.46; F92 5.80 -1.94 15.62; F117 4.50 0.66 15.63; Si151 3.44 -1.88 19.22; H152 2.99 -3.29 19.14; Cl153 6.65 0.12 17.88; C154 2.13 -0.76 19.88; H155 2.47 0.27 19.89; H156 1.22 -0.82 19.28; H157 1.88 -1.05 20.90; C158 5.01 -1.79 20.20; H159 4.83 -2.23 21.18; H160 5.81 -2.35 19.73; H161 5.34 -0.76 20.36"}, "notes_on_the_results": {"doubts": ["At the path's start F79 has already moved 2.8 Å, and bonded to a new metal atom. That move's saddle wasn't sought, and may be the higher one."]}, "run_times": ["search for a molecule's low forms with the learned potential OrbMol-v2, 2 runs (11 atoms): 16 s each on 8 vCPUs (AMD EPYC).", "search for the step's paths with the learned potential PET-MAD and D3(BJ) (161 atoms): 5,459 s on 16 vCPUs (Intel Xeon).", "r²SCAN+rVV10 relaxation, with the learned potential PET-MAD choosing the steps, 7 runs (150 to 161 atoms): 50 to 323 s each on 16 vCPUs (AMD EPYC).", "r²SCAN+rVV10 single point, with a search for lower electronic states, 10 runs (150 to 161 atoms): 76 to 229 s each on 16 vCPUs (AMD EPYC, Intel Xeon).", "r²SCAN+rVV10 relaxation of a molecule in the DFT code, with the learned potential PET-MAD choosing the steps, 3 runs (11 atoms): 23 to 33 s each on 8 vCPUs (AMD EPYC).", "r²SCAN+rVV10 single point of a molecule in the DFT code, with a search for lower electronic states, 5 runs (11 atoms): 29 to 45 s each on 8 vCPUs (AMD EPYC).", "r²SCAN+rVV10 search for saddles and their ends in the DFT code, with the learned potential PET-MAD choosing the steps (161 atoms): 1,893 s on 16 vCPUs (AMD EPYC).", "rev-vdW-DF2 single point of a molecule in the DFT code, with a search for lower electronic states, 4 runs (11 atoms): 20 to 28 s each on 8 vCPUs (AMD EPYC).", "RPBE single point of a molecule in the DFT code, with a search for lower electronic states, 4 runs (11 atoms): 12 to 18 s each on 8 vCPUs (AMD EPYC).", "HSE06-D3(BJ) single point of a molecule in the DFT code, with a search for lower electronic states, 4 runs (11 atoms): 26 to 35 s each on 8 vCPUs (AMD EPYC).", "ωB97M-V single point of a molecule in the DFT code, with a search for lower electronic states, 2 runs (11 atoms): 90 to 92 s each on 8 vCPUs (AMD EPYC).", "rev-vdW-DF2 single point, with a search for lower electronic states, 2 runs (150 atoms): 56 s each on 16 vCPUs (AMD EPYC).", "RPBE single point, with a search for lower electronic states, 2 runs (150 atoms): 42 to 44 s each on 16 vCPUs (AMD EPYC).", "HSE06-D3(BJ) single point, with a search for lower electronic states, 2 runs (150 atoms): 19 s each on one H200.", "ωB97M-V single point, with a search for lower electronic states, 2 runs (150 atoms): 39 to 40 s each on one H200.", "rev-vdW-DF2 single points on 4 structures in the DFT code, with a search for lower electronic states (161 atoms): 409 s on 16 vCPUs (AMD EPYC).", "RPBE single points on 4 structures in the DFT code, with a search for lower electronic states (161 atoms): 253 s on 16 vCPUs (AMD EPYC).", "HSE06-D3(BJ) single points on 4 structures in the DFT code, with a search for lower electronic states (161 atoms): 82 s on one H200.", "ωB97M-V single points on 4 structures in the DFT code, with a search for lower electronic states (161 atoms): 225 s on one H200.", "r²SCAN+rVV10 force constants by finite differences in the DFT code, 5 runs (150 to 161 atoms): 464 to 2,620 s each on 16 vCPUs (AMD EPYC, Intel Xeon).", "r²SCAN+rVV10 force constants by finite differences in the DFT code, 2 runs (11 atoms): 246 to 316 s each on 8 vCPUs (AMD EPYC).", "search for bound states with the learned potential PET-MAD and D3(BJ) (161 atoms): 371 s on 16 vCPUs (Intel Xeon).", "search for low forms with the learned potential PET-MAD and D3(BJ) (150 atoms): 2,541 s on 16 vCPUs (AMD EPYC).", "r²SCAN+rVV10 relaxation of a molecule in the DFT code, with the learned potential OrbMol-v2 choosing the steps, 2 runs (11 atoms): 19 to 21 s each on 16 vCPUs (AMD EPYC).", "a run of the DFT code that needed more memory, 2 runs (11 atoms): 24 to 42 s each on 8 vCPUs (AMD EPYC).", "ωB97M-V single point of a molecule in the DFT code, with a search for lower electronic states (11 atoms): 19 s on one H100.", "ωB97M-V single point of a molecule in the DFT code, with a search for lower electronic states (11 atoms): 17 s on one H200."]}